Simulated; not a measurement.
{"material": "amorphous Hf₆₇Ta₂₆Y₇ oxide", "family": "amorphous high-κ oxides", "design": {"base": "Hf", "second": "Ta", "second_percent": 26, "third": "Y", "third_percent": 7, "fourth": null, "fourth_percent": 0, "nitrogen": 0}, "nominal_atomic_percent": {"Hf": 21.65, "O": 67.69, "Ta": 8.4, "Y": 2.26}, "method": "One cell of this glass, which learned potentials quenched from the melt and DFT then relaxed. One cell's values scatter about the glass's. Springs kept the hot anions from pairing. So fast a quench leaves more disorder than a real glass has, and the composition may really crystallise or unmix. VASP then calculated the cells in r²SCAN+rVV10 at one k-point, without spin. A cell counts as relaxed if no force is over 0.15 eV/Å. A learned potential proposes how the ions follow a strain or a field, and directions in which it slides are pinned. That can leave one cell's modulus a fifth too high. The moduli are Voigt's averages, an upper bound. Neighbours are counted within 1.32 times the cation's usual distance to its three nearest anions, and their means are over the cations. The mean bond length averages each kind of bond's median. The formation energy is from the elements' crystals and molecules, whose runs had their own cutoff and k-meshes, with no correction. The electrons' responses are plain r²SCAN's. The spectrum is of independent electrons on a finer mesh, with the empty bands raised by HSE06's shift. Tauc's line is fitted where α is 30,000 to 200,000 per cm, and no gap is given where it ends well below the cells' lowest transitions. The index is at 633 nm, from ε∞ in a finite field, with that spectrum's dispersion.", "check_against_measurements": {"summary": "Against measurements on dense films and bulk glasses of oxides and oxynitrides, this method's mean error, and its root-mean-square error in a change, were: density 1% low and 5% (45 cases); Young's modulus 18% low and 21% (29 cases); index 1% high and 3% (34 cases); dielectric constant κ 3% low and 37% (76 cases); Tauc gap 13% low and 23% (31 cases, and 1 with no value). Over amorphous materials of all sorts, they were 1% high and 2% for 50 bond lengths, and 1% high and 13% for 53 coordination numbers. No formation energy or thermal conductivity was compared.", "properties": {"density": {"bar": "met", "least_change_taken_as_resolved": "12%"}, "Young's modulus": {"bar": "missed, with an error in a change of 21% (23% among films), against a bar of 11% and 64% for predicting no change", "least_change_taken_as_resolved": "26%"}, "refractive index": {"bar": "missed, with an error in a change of 4.1% among films, against a bar of 3.5% and 19% for predicting no change", "least_change_taken_as_resolved": "7%"}, "dielectric constant κ": {"bar": "missed, with an error in a change of 37% (45% among films), against a bar of 15% and 90% for predicting no change", "least_change_taken_as_resolved": "57%"}, "Tauc gap": {"bar": "missed, with an error in a change of 23%, against a bar of 9% and 39% for predicting no change", "least_change_taken_as_resolved": "26%"}, "mean bond length": {"bar": "missed, with an error in a change of 2.7% among films, against a bar of 2% and 22% for predicting no change", "least_change_taken_as_resolved": "4%"}, "mean coordination number": {"bar": "missed, with an error in a change of 13% (15% among films), against a bar of 10% and 69% for predicting no change", "least_change_taken_as_resolved": "17%"}}}, "atoms_in_the_cell": {"Hf": 22, "O": 67, "Ta": 8, "Y": 2}, "density_g_per_cm3": 9.112, "youngs_modulus_gpa": 128.868, "mean_coordination": 6.5, "mean_bond_length_angstrom": 2.114, "formation_energy_ev_per_atom": -3.555, "static_dielectric_constant": 20.662, "refractive_index": 2.138, "tauc_gap_ev": 5.011, "bulk_modulus_gpa": 120.002, "shear_modulus_gpa": 48.776, "electronic_dielectric_constant": 4.422, "hse06_gap_between_levels_at_gamma_ev": 4.974, "failures": [], "structure_from_the_learned_potential": {"cubic_cell_side_angstrom": 10.704, "positions_angstrom": {"Hf": [[7.681, 10.339, 2.723], [0.503, 2.676, 9.232], [9.537, 10.448, 0.083], [9.076, 5.398, 4.98], [0.539, 8.316, 8.523], [4.023, 3.086, 6.048], [4.886, 9.331, 0.388], [9.485, 7.52, 2.488], [8.64, 5.632, 8.815], [7.79, 3.149, 6.737], [4.684, 1.122, 2.587], [5.532, 5.291, 8.673], [1.714, 6.208, 5.27], [7.696, 2.639, 10.629], [4.177, 2.889, 10.651], [9.54, 0.365, 7.547], [2.009, 0.33, 7.016], [4.322, 8.715, 7.629], [7.188, 8.719, 5.607], [6.9, 3.246, 3.106], [2.382, 3.686, 3.167], [2.159, 0.072, 10.348]], "O": [[0.833, 4.92, 2.696], [2.63, 1.779, 2.411], [0.185, 0.844, 5.894], [3.392, 9.7, 6.088], [5.916, 5.044, 2.7], [9.817, 2.571, 7.482], [6.143, 9.502, 4.187], [1.73, 6.973, 9.712], [8.52, 8.738, 3.817], [5.312, 7.388, 0.541], [0.415, 2.632, 3.613], [9.803, 7.107, 8.387], [3.906, 1.322, 7.328], [6.754, 1.3, 3.484], [3.611, 4.282, 9.119], [5.457, 4.809, 10.695], [0.606, 0.566, 0.889], [2.706, 4.85, 6.668], [6.963, 6.622, 8.727], [5.925, 10.225, 1.726], [3.545, 4.122, 1.479], [8.493, 3.239, 1.848], [7.981, 0.757, 0.877], [2.391, 2.094, 9.964], [3.822, 10.168, 3.233], [0.58, 9.091, 10.446], [5.259, 4.635, 6.749], [4.643, 2.77, 4.038], [5.819, 2.546, 1.363], [0.575, 8.366, 2.398], [2.842, 6.549, 1.503], [9.176, 3.062, 5.166], [2.631, 9.678, 8.567], [9.261, 9.713, 8.973], [2.279, 2.68, 5.064], [5.937, 2.189, 6.44], [2.903, 9.061, 0.653], [8.682, 8.962, 1.261], [10.413, 7.026, 4.625], [8.732, 9.888, 6.127], [8.866, 5.606, 2.889], [3.986, 0.697, 0.541], [7.242, 3.861, 8.692], [0.714, 0.576, 8.754], [1.58, 2.452, 7.347], [7.143, 4.203, 4.875], [0.552, 9.468, 6.906], [9.696, 0.251, 3.092], [8.851, 4.538, 10.525], [5.152, 9.887, 9.198], [1.678, 7.049, 7.16], [4.75, 7.287, 3.201], [5.765, 1.947, 9.522], [0.315, 4.736, 5.535], [0.425, 3.367, 0.539], [2.396, 7.895, 4.452], [5.085, 7.75, 5.897], [6.034, 9.846, 7.006], [0.729, 4.645, 8.764], [8.687, 4.994, 6.938], [7.677, 1.197, 7.751], [9.377, 1.756, 9.848], [3.239, 5.173, 4.277], [10.431, 6.451, 0.869], [4.123, 6.821, 8.408], [1.485, 10.535, 3.995], [7.556, 6.774, 5.307]], "Ta": [[1.478, 7.616, 0.867], [2.33, 5.554, 8.382], [0.76, 0.97, 2.814], [4.694, 5.883, 1.511], [0.357, 2.796, 5.781], [5.771, 0.867, 7.893], [4.096, 8.719, 4.327], [10.076, 4.542, 1.476]], "Y": [[10.557, 9.352, 4.801], [5.559, 5.807, 4.822]]}}, "structure_relaxed_by_dft": {"cubic_cell_side_angstrom": 10.648, "positions_angstrom": {"Hf": [[7.653, 10.311, 2.713], [0.517, 2.669, 9.183], [9.503, 10.376, 0.069], [8.993, 5.373, 4.977], [0.551, 8.286, 8.43], [3.932, 3.053, 6.125], [4.857, 9.275, 0.42], [9.387, 7.457, 2.459], [8.673, 5.58, 8.796], [7.68, 3.146, 6.72], [4.684, 1.125, 2.609], [5.557, 5.267, 8.684], [1.679, 6.19, 5.177], [7.665, 2.606, 10.59], [4.162, 2.857, 10.605], [9.489, 0.377, 7.486], [1.982, 0.319, 6.899], [4.272, 8.648, 7.581], [7.133, 8.677, 5.577], [6.894, 3.241, 3.127], [2.385, 3.697, 3.132], [2.171, 0.061, 10.244]], "O": [[0.827, 4.975, 2.788], [2.637, 1.783, 2.392], [0.151, 0.863, 5.855], [3.408, 9.688, 6.006], [5.888, 5.005, 2.72], [9.773, 2.585, 7.432], [6.047, 9.511, 4.2], [1.712, 6.923, 9.645], [8.422, 8.683, 3.778], [5.311, 7.337, 0.532], [0.371, 2.658, 3.546], [9.79, 7.044, 8.23], [3.857, 1.272, 7.357], [6.731, 1.3, 3.506], [3.62, 4.232, 9.034], [5.445, 4.744, 0.018], [0.639, 0.545, 0.864], [2.741, 4.848, 6.585], [7.003, 6.584, 8.771], [5.924, 10.19, 1.717], [3.531, 4.118, 1.462], [8.479, 3.169, 1.865], [7.943, 0.753, 0.866], [2.385, 2.084, 9.892], [3.767, 10.056, 3.064], [0.575, 9.04, 10.365], [5.281, 4.566, 6.775], [4.586, 2.761, 4.066], [5.791, 2.52, 1.401], [0.526, 8.353, 2.37], [2.818, 6.522, 1.5], [9.085, 3.061, 5.114], [2.576, 9.572, 8.466], [9.246, 9.639, 8.895], [2.242, 2.697, 5.005], [5.851, 2.145, 6.434], [2.877, 9.0, 0.622], [8.616, 8.9, 1.228], [10.325, 6.985, 4.559], [8.674, 9.848, 6.063], [8.768, 5.536, 2.882], [3.965, 0.696, 0.546], [7.234, 3.824, 8.695], [0.729, 0.585, 8.661], [1.622, 2.464, 7.272], [7.074, 4.185, 4.896], [0.548, 9.418, 6.802], [9.672, 0.247, 3.041], [8.852, 4.465, 10.508], [5.063, 9.838, 9.168], [1.731, 7.034, 7.087], [4.733, 7.252, 3.172], [5.757, 1.923, 9.508], [0.278, 4.747, 5.606], [0.487, 3.324, 0.601], [2.342, 7.893, 4.405], [5.027, 7.7, 5.863], [6.021, 9.738, 7.022], [0.734, 4.629, 8.721], [8.59, 4.97, 6.917], [7.627, 1.189, 7.698], [9.351, 1.723, 9.781], [3.219, 5.203, 4.195], [10.377, 6.38, 0.874], [4.129, 6.775, 8.395], [1.51, 10.541, 4.024], [7.486, 6.737, 5.276]], "Ta": [[1.448, 7.58, 0.852], [2.353, 5.539, 8.322], [0.799, 0.989, 2.78], [4.669, 5.864, 1.539], [0.33, 2.813, 5.727], [5.731, 0.825, 7.89], [4.065, 8.704, 4.277], [10.037, 4.473, 1.532]], "Y": [[10.498, 9.303, 4.715], [5.476, 5.748, 4.834]]}}, "run_times": ["melt and quench on the learned potential PET-MAD-S 1.6 (with VASP's single points, to correct its pressure), 6 runs (96 to 102 atoms): 4,795 to 7,497 s each on 4 vCPUs (AMD EPYC).", "r²SCAN+rVV10 relaxation in VASP, 6 runs (96 to 102 atoms): 425 to 815 s each on 16 vCPUs (AMD EPYC, Intel Xeon).", "r²SCAN response to a field in VASP, 4 runs (96 to 102 atoms): 1,389 to 3,570 s each on 16 vCPUs (AMD EPYC).", "r²SCAN+rVV10 force constants in VASP, 4 runs (96 to 102 atoms): 541 to 1,416 s each on 16 vCPUs (AMD EPYC, Intel Xeon).", "r²SCAN+rVV10 elastic constants in VASP, 6 runs (96 to 102 atoms): 849 to 1,415 s each on 16 vCPUs (AMD EPYC).", "HSE06 levels in VASP, 4 runs (96 to 102 atoms): 240 to 498 s each on 16 vCPUs (AMD EPYC).", "r²SCAN optical spectrum in VASP, 4 runs (96 to 102 atoms): 591 to 888 s each on 16 vCPUs (AMD EPYC)."]}